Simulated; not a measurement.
{"formula": "RbNiRhF6", "space_group": "P312", "property": "refractive index and optical absorption", "method": {"name": "r²SCAN+U by independent particles, moved to HSE06's gap, without excitons, local fields, phonons or spin–orbit coupling", "program": "dft", "known_error": "We have no test on magnets, and in our tests on 54 other crystals with direct gaps over 1.2 eV, it missed the refractive index measured below the gap by 3% on average."}, "notes": ["In a magnet one shift for all transitions is crude, and those within an ion's own shell, which colour many such crystals, are missing.", "The onsets share the error of HSE06's gap. In our tests on 44 magnetic insulators of 3d metals, HSE06 missed the measured gap, mostly an edge of absorption, by 0.7 eV on average, and was usually too wide.", "Coordinates of k are in the reciprocal axes of the conventional cell.", "The remaining notes are on the crystal's structure and ground state.", "In our tests on five chlorides and bromides, the gap in r²SCAN with a U was up to 1.5 eV too narrow. We have tested no fluoride, whose gap may be several eV too narrow.", "r²SCAN+U can choose the wrong magnetic order, or give one to a crystal that really has none."], "caution": "The crystal's structure or ground state is in some doubt; see the notes after the results.", "values": {"refractive_index_at_long_wavelengths": 1.51, "electronic_permittivity": 2.28, "refractive_index_at_589_nm": 1.52, "refractive_index_at_589_nm_by_polarisation": {"across c": 1.53, "along c": 1.5}, "birefringence_at_long_wavelengths": 0.033, "birefringence_at_589_nm": 0.036, "abbe_number": 56, "onset_of_direct_absorption_at_1_per_μm_eV": 4.69, "onset_above_band_gap_eV": 0.04, "onset_of_direct_absorption_at_10_per_μm_eV": 6.39, "direct_absorption_at_589_nm_per_μm": 0, "efficiency_of_an_ideal_solar_cell_0.5_μm_thick_by_direct_absorption_percent": 0.0}, "structure": {"cell": {"a": 5.275, "c": 6.206}, "sites": [["Rb", "1a", 0, 0, 0], ["Ni", "1d", "1/3", "2/3", 0.5], ["Rh", "1f", "2/3", "1/3", 0.5], ["F", "6l", 0.3642, 0.0045, 0.6743]], "relaxed_in": "r²SCAN+U (U = 2.4 eV on Ni)", "starting_structure": "a calculated one from the Alexandria database"}, "ground_state": {"method": "r²SCAN+U", "program": "dft", "energy_above_hull_meV_per_atom": 5, "magnetic_order": "ferromagnetic", "kind_of_order_is_decided_in_this_method": false}, "notes_on_the_results": {"notes": ["Every transition is moved up by 1.89 eV, which makes the least direct gap 4.67 eV, as in HSE06. That is also its band gap, to within 0.02 eV.", "The transition across r²SCAN+U's least direct gap, at a point near k = (0.67, −0.33, 0.24), is forbidden or nearly so: its Kane energy 2|p|²/m is under 0.01 eV. No transition at that point up to 3.0 eV higher has a mean Kane energy of 1 eV.", "Up to 12 eV, the mean ε₂, smoothed by 0.1 eV, has 5 peaks, of which the lowest in energy and the most prominent are 0.39 at 6.5 eV, 0.25 at 7.3 eV, 4.2 at 8.3 eV and 3.1 at 9.4 eV.", "The remaining notes are on the crystal's structure and ground state.", "The magnetic order is undecided, since the lowest states are too close to rank with confidence."]}, "run_times": {"this_property": ["HSE06 single point with band energies (9 atoms, 4×4×4 k-mesh, bands at 3 k-points, spin-polarised): 47 s on 16 vCPUs (Intel Xeon).", "r²SCAN+U single point with independent-particle optics (9 atoms, 294 k-points, 85 bands, k·p interpolation between the k-points, spin-polarised): 1.9 min on 4 vCPUs (Intel Xeon).", "r²SCAN+U single point with independent-particle optics (9 atoms, 294 k-points, 1 k-point for the optics, 26 empty bands, spin-polarised): 82 s on 4 vCPUs (Intel Xeon).", "Together these used 25 vCPU-minutes."]}}